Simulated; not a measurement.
{"formula": "CrPd5", "space_group": "P-62m", "property": "magnetic ground state among collinear orders", "method": {"name": "r²SCAN", "program": "dft", "known_error": "On metals of V to Ni other than oxides and halides in our tests, it told rightly whether a magnet has a net moment or is an antiferromagnet in 82 of 96, made strong magnets' net moments 14% too large on average, and gave moments to 13 of 22 that have no magnetic order. Its competing phases and elements may have used any of our builds. Put on one zero, their energies agreed within 0.13 meV per atom in nine of ten, but about one magnetic run in fifty ended in another state."}, "notes": ["The moments are spins alone, and a site's is that within a sphere whose radius is about 0.4 of its atom's shortest bond.", "A label such as Pd1 counts that element's sites, in the structure's order.", "r²SCAN puts the magnetic metals Cr, Fe and Co too low in energy beside many of their compounds, so one that has been made can seem unstable, most of all where that element is among its competing phases.", "Plain r²SCAN's moments in the antiferromagnetic metals that we tested were about right where the measured ones are large, but 1 to 2 μB too high where those are about 2 μB or less. Plain r²SCAN also gives moments, small or large, to many metals that have no magnetic order."], "caution": "Some of these results are doubtful; see the notes after them.", "structure": {"cell": {"a": 4.755, "c": 4.553}, "sites": [["Cr", "1a", 0, 0, 0], ["Pd", "2c", "1/3", "2/3", 0], ["Pd", "3g", 0.3332, 0, 0.5]], "relaxed_in": "r²SCAN", "starting_structure": "a calculated one from the Alexandria database"}, "values": {"magnetic_order": "antiferromagnetic", "kind_of_order_is_decided_in_this_method": true, "net_moment_μB_per_formula_unit": 0.0, "site_moments_μB": {"Cr": [3.31, -3.31], "Pd1": [0.12, -0.12]}, "list_of_orders": [{"order": "the ground state's order (spins opposed in all of the Cr–Cr pairs at 4.55 Å and none at 4.76 Å)", "energy_meV_per_magnetic_atom": -18.1}, {"order": "spins opposed in all of the Cr–Cr pairs at 4.55 Å and 2/3 at 4.76 Å", "energy_meV_per_magnetic_atom": -7.6}, {"order": "parallel spins", "energy_meV_per_magnetic_atom": 0}, {"order": "spins opposed in none of the Cr–Cr pairs at 4.55 Å and 2/3 at 4.76 Å", "energy_meV_per_magnetic_atom": 15.6}]}, "ground_state": {"method": "r²SCAN", "program": "dft", "energy_above_hull_meV_per_atom": 37}, "notes_on_the_results": {"notes": ["By their coarse meshes of k-points, the list's energies can be several meV off.", "Spins are opposed in all of the Cr–Cr pairs at 4.55 Å and in none at 4.76 Å. The spins form alternating (001) layers, 4.6 Å apart.", "This is the lowest state found from four collinear starts. The list's distances and energies, per Cr, are from rougher runs with fewer k-points, on the structure relaxed from parallel spins. With the full k-points, and relaxed only where that promised a gain, this state lies 21 meV per Cr below parallel spins. Relaxing this order promised next to no gain, so its structure is the one to which the parallel start relaxed."]}}